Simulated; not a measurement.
{"formula": "Na3Bi2ScTe6", "space_group": "C2/m", "property": "electric field gradients and quadrupole couplings", "method": {"name": "r²SCAN+rVV10", "program": "dft", "known_error": "In our tests on 74 crystals, 83 quadrupole couplings of various elements lay typically 10% from the measured ones, and within 25% four times in five, though small ones can be far off."}, "notes": ["The gradients are for atoms at rest. Vzz is the tensor's principal value of largest size. A coupling is the size of eQVzz/h, for the isotope's tabulated quadrupole moment Q (Stone, IAEA, INDC(NDS)-0833, 2021, and for Bi arXiv:2503.19488). A site's number counts its element's sites in the structure's order. The gradients are calculated with harder PAW data than usual, which can change the gradients at elements other than Bi by about a tenth.", "Spin–orbit coupling is left out, which can move the gradients at and beside Bi and Te. In our tests it moved some heavy elements' by next to nothing, and Bi's in Bi₂Se₃ by over half.", "The remaining notes are on the crystal's structure and ground state.", "Without spin–orbit coupling, the gap in r²SCAN+rVV10 of a compound of Pb, Bi or Po can be far wider than the real one, as it is in PbTe and Bi₂Te₃.", "With spin–orbit coupling a gap in r²SCAN+rVV10 is usually too narrow, so it needn't be nearer the real one than the gap without."], "caution": "Some of these results are doubtful; see the notes after them.", "structure": {"cell": {"a": 7.608, "b": 13.184, "c": 7.854, "beta": 108.87}, "sites": [["Na", "2a", 0, 0, 0], ["Na", "4g", 0, 0.3228, 0], ["Bi", "4h", 0, 0.1649, 0.5], ["Sc", "2d", 0, 0.5, 0.5], ["Te", "4i", 0.2619, 0, 0.7353], ["Te", "8j", 0.2355, 0.3414, 0.732]], "relaxed_in": "r²SCAN+rVV10", "starting_structure": "a calculated one from the Alexandria database"}, "values": {"sites": {"Na1": {"Vzz_1e21_V_per_m2": 0.21, "asymmetry": 0.73, "isotope": "23Na", "quadrupole_coupling_size_MHz": 0.521, "highest_NQR_line_MHz": 0.283}, "Na2": {"Vzz_1e21_V_per_m2": -0.121, "asymmetry": 0.27, "isotope": "23Na", "quadrupole_coupling_size_MHz": 0.304, "highest_NQR_line_MHz": 0.154}, "Bi": {"Vzz_1e21_V_per_m2": -1.0, "asymmetry": 0.91, "Vzz_axis": "at 51° to its shortest bond (to Te)", "isotope": "209Bi", "quadrupole_coupling_size_MHz": 10.2, "highest_NQR_line_MHz": 1.58}, "Sc": {"Vzz_1e21_V_per_m2": -0.089, "asymmetry": 0.66, "isotope": "45Sc", "quadrupole_coupling_size_MHz": 0.476, "highest_NQR_line_MHz": 0.097}, "Te1": {"Vzz_1e21_V_per_m2": -18.3, "asymmetry": 0.18}, "Te2": {"Vzz_1e21_V_per_m2": -16.8, "asymmetry": 0.1}}}, "ground_state": {"method": "r²SCAN+rVV10", "program": "dft", "energy_above_hull_meV_per_atom": 6, "magnetic_order": "none"}, "notes_on_the_results": {"notes": ["By Löwdin's projections, Bi's p orbital along the axis of Vzz holds 0.84 electrons, and the two across it 0.83 each on average. These counts move charge from anions to cations, so they compare only between sites with like neighbours, and to about 0.03 electron. In our tests an imbalance of under 0.2 electron followed the gradient poorly.", "Where the asymmetry is near 1, Vzz's sign and axis say little."]}, "run_times": {"this_property": ["r²SCAN+rVV10 single point with electric field gradients (12 atoms, 108 k-points, 800 eV cutoff): 37 s on 16 vCPUs (Intel Xeon).", "r²SCAN+rVV10 single point (12 atoms, 108 k-points): 30 s on 16 vCPUs (Intel Xeon).", "Together these used 18 vCPU-minutes."]}}